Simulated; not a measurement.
{"formula": "PbTeS3", "space_group": "Pnma", "property": "Bader charges", "method": {"name": "r²SCAN+rVV10, with Bader's analysis of the density", "program": "our DFT code", "known_error": "In our tests on over 100 crystals, our DFT code's and VASP's mean charges of an element differed by 0.01 e in the median, and by about 0.3 e at most, in perchlorates, where our DFT code's match a calculation with all the electrons."}, "notes": ["Sites are numbered by element in the order of the structure's list, and are given only where an element's atoms differ by 0.05 e or more.", "A Bader charge is not an oxidation state: in a salt it's usually smaller, and in an alloy it also counts how the atoms share the space.", "Our own script averages the atoms' charges, and gives any maximum of the density on a bond between two like atoms of a non-metal or metalloid to those atoms.", "The values leave out spin–orbit coupling.", "The remaining notes are on the crystal's structure and ground state.", "Without spin–orbit coupling, a narrow gap in r²SCAN+rVV10 of a compound of Sb, Te, Hg or Tl can be too wide as well as too narrow.", "With spin–orbit coupling a gap in r²SCAN+rVV10 is usually too narrow, so it needn't be nearer the real one than the gap without."], "values": {"mean_charges_e": {"Pb": 1.1, "Te": 1.25, "S": -0.78}, "charges_of_unlike_sites_e": {"S1": -0.73, "S2": -0.79, "S3": -0.82}, "mean_basin_volumes_Å3": {"Pb": 24.5, "Te": 20.0, "S": 26.1}}, "structure": {"cell": {"a": 8.871, "b": 3.918, "c": 14.145}, "sites": [["Pb", "4c", 0.029, 0.25, 0.1642], ["Te", "4c", 0.3315, 0.25, 0.9363], ["S", "4c", -0.0107, 0.25, 0.3757], ["S", "4c", 0.1935, 0.25, 0.7862], ["S", "4c", 0.3453, 0.25, 0.5052]], "relaxed_in": "r²SCAN+rVV10", "starting_structure": "a calculated one from the Alexandria database"}, "ground_state": {"method": "r²SCAN+rVV10", "program": "our DFT code", "energy_above_hull_meV_per_atom": 17, "magnetic_order": "none"}, "notes_on_the_results": {"notes": ["The remaining notes are on the crystal's structure and ground state.", "The crystal lies 17 meV per atom above another structure of this formula, one from our own calculations in space group P2_12_12_1."]}, "run_times": {"this_property": ["Our DFT code, r²SCAN+rVV10 single point with Bader charges (20 atoms, 84 k-points): 20 s on 16 vCPUs (Intel Xeon)."]}}